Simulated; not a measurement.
{"material": "PbSnO₃/Sr₀.₅Pb₀.₅SnO₃ on Sr₀.₅Pb₀.₅SnO₃(001)", "family": "junctions of perovskite oxides", "design": {"substrate": "Sr0.5Pb0.5SnO3", "face": "001", "first": "PbSnO3", "second": "Sr0.5Pb0.5SnO3"}, "junction": "PbSnO₃/Sr₀.₅Pb₀.₅SnO₃ on Sr₀.₅Pb₀.₅SnO₃(001)", "structure": "perovskite", "substrate": "Sr₀.₅Pb₀.₅SnO₃", "face": "(001)", "method": {"program": "dft", "version": "0.2.0 for most permittivities and relaxations of superlattices", "settings": "PAW at 520 eV. Each layer is relaxed in r²SCAN as a strained bulk crystal. Its band edges are those of a dielectric-dependent hybrid, which is PBE0 with its share of exact exchange set once to the inverse of the layer's electronic permittivity in r²SCAN. r²SCAN adds the shifts from a finer k-mesh and from spin–orbit coupling. The potentials at the atoms of an r²SCAN superlattice line up the two layers, whose middles are held while the interfaces relax, and the barriers are the mean of its two interfaces'."}, "check_against_measurements": {"summary": "The barrier for holes was compared with five measured junctions (Schafranek et al., 2011; Treske et al., 2015; Baniecki et al., 2017; Kim et al., 2019; Hoffmann et al., 2026), which are too few for a verdict. Two of the five are photoemission values that their authors think 0.3 and 0.4 eV too small, and two more junctions were left out since laboratories disagree. Its mean error was 0.58 eV in a value, more than the measured values' mean size of 0.34 eV, and 0.43 eV in a change between two junctions, which beats predicting no change (0.73 eV) only through one of the five. Two barriers calculated as 1.1 eV were measured as 0.16 and 0.30 eV, and one calculated as −0.54 eV as 0.15 eV. HSE06, which hadn't been chosen beforehand, did better on the same five, with 0.37 eV in a value and 0.16 eV in a change. The barrier for electrons did worse than predicting no change, with a mean error of 1.2 eV on six junctions, whose values were derived from valence offsets and gaps, or from tunnelling fits that their authors call underestimates (Kim et al., 2017 and 2019; Cho et al., 2021). Alloys and the gaps are unchecked.", "properties": {"barrier for holes": {"bar": "missed, with too few cases, an error in a change of 0.43 eV, against a bar of 0.35 and 0.73 for predicting no change, and an error in a value of 0.58 eV, against a bar of 0.17", "least_change_taken_as_resolved": "0.75 eV"}}, "failed": {"barrier for electrons": "an error in a change of 0.83 eV, against a bar of 0.13 and 0.27 for predicting no change"}}, "warnings": "An alloy is one small ordered cell, the interfaces are undoped, and the atoms don't vibrate. Whether a layer could be grown, or would relax its strain, separate or take another structure, is untested. Each bulk layer keeps a centre of inversion, so a ferroelectric is calculated unpolarised. The superlattice's free planes can polarise. In five junctions with a titanate, barring their moves in the plane changed the r²SCAN line-up by up to 0.05 eV. Relaxed in the DFT code's r²SCAN, eleven alloys' lattice constants lay from 0.1% below to 0.8% above the interpolated ones, so an alloy's strains can be out by that much. Two B cations in equal amounts are in rock-salt order, whose gap may be far from a random alloy's. The layers share an AO plane at one interface and a BO₂ plane at the other, and the barriers are the mean of the two. Those planes leave no charge even where the cations' valences differ, so any electron gas is left out.", "definitions": "The barrier for electrons is the second layer's conduction edge less the first's, and that for holes is the first's valence edge less the second's. Of the four methods, the last is the result, and the only one that the check against measurements speaks of. The substrate only sets the lattice in the plane. Strain is positive under tension, against a lattice that in an alloy is interpolated linearly between calculated ones.", "barriers_from_the_first_layer_into_the_second_eV": {"r²SCAN": {"electrons": 0.048, "holes": -0.011}, "HSE06": {"electrons": 0.026, "holes": 0.009}, "dielectric-dependent hybrid": {"electrons": 0.119, "holes": 0.166}, "that hybrid with spin–orbit coupling": {"electrons": 0.14, "holes": 0.15}}, "calculated_alignment": "straddling (type I)", "layers": [{"material": "PbSnO₃", "is_an_ordered_model_of_an_alloy": false, "strains_along_the_cell_vectors_in_the_plane_percent": [-0.31, -0.31], "principal_strains_in_the_plane_percent": [-0.31, -0.31], "strain_along_the_growth_percent": 0.18, "mean_bonds_A": {"Sn–O": 2.065}, "mean_B_O_B_angles_degrees": {"in the plane": 159.8, "across the plane": 160.0}, "electronic_permittivity_r2scan": 5.58, "share_of_exact_exchange": 0.179, "orbitals_of_the_edges_r2scan": {"valence": {"O 2p": 0.79, "Pb 6s": 0.197}, "conduction": {"O 2s": 0.125, "O 2p": 0.261, "Sn 5s": 0.561, "Pb 6s": 0.046, "Pb 6p": 0.007}}, "gap_eV": {"r²SCAN": 2.19, "HSE06": 2.875, "dielectric-dependent hybrid": 3.019, "that hybrid with spin–orbit coupling": 3.0}, "structure_before_relaxing_A": {"symbols": ["O", "O", "O", "O", "O", "O", "O", "O", "O", "O", "O", "O", "Sn", "Sn", "Sn", "Sn", "Pb", "Pb", "Pb", "Pb"], "cell": [[5.741, 0.0, 0.0], [0.0, 5.741, 0.0], [0.0, 0.0, 8.159311]], "positions": [[1.291725, 1.578775, -0.203994], [4.162225, 1.291725, 0.203994], [1.578775, 4.449275, -0.203994], [4.449275, 4.162225, 0.203994], [0.287034, 0.0, 2.039828], [2.583466, 2.8705, 2.039828], [1.291725, 1.578775, 4.28365], [4.162225, 1.291725, 3.875661], [1.578775, 4.449275, 4.28365], [4.449275, 4.162225, 3.875661], [-0.287034, 0.0, 6.119483], [3.157534, 2.8705, 6.119483], [0.0, 0.0, 0.0], [2.8705, 2.8705, 0.0], [0.0, 0.0, 4.079655], [2.8705, 2.8705, 4.079655], [2.8705, 0.0, 2.039828], [0.0, 2.8705, 2.039828], [2.8705, 0.0, 6.119483], [0.0, 2.8705, 6.119483]]}, "structure_after_relaxing_A": {"symbols": ["O", "O", "O", "O", "O", "O", "O", "O", "O", "O", "O", "O", "Sn", "Sn", "Sn", "Sn", "Pb", "Pb", "Pb", "Pb"], "cell": [[5.741, 0.0, 0.0], [0.0, 5.741, 0.0], [0.0, 0.0, 8.158443]], "positions": [[1.263602, 1.603884, 7.88748], [4.134102, 1.266616, 0.270963], [1.606898, 4.474384, 7.88748], [4.477398, 4.137116, 0.270963], [0.357929, 0.036017, 2.039611], [2.512571, 2.906517, 2.039611], [1.263602, 1.603884, 4.350185], [4.134102, 1.266616, 3.808259], [1.606898, 4.474384, 4.350185], [4.477398, 4.137116, 3.808259], [5.383071, -0.036017, 6.118832], [3.228429, 2.834483, 6.118832], [0.0, -0.0, -0.0], [2.8705, 2.8705, -0.0], [0.0, -0.0, 4.079222], [2.8705, 2.8705, 4.079222], [2.90091, -0.084356, 2.039611], [-0.03041, 2.786144, 2.039611], [2.84009, 0.084356, 6.118832], [0.03041, 2.954856, 6.118832]]}}, {"material": "Sr₀.₅Pb₀.₅SnO₃", "is_an_ordered_model_of_an_alloy": true, "strains_along_the_cell_vectors_in_the_plane_percent": [0.0, 0.0], "principal_strains_in_the_plane_percent": [-0.0, -0.0], "strain_along_the_growth_percent": -0.04, "mean_bonds_A": {"Sn–O": 2.064}, "mean_B_O_B_angles_degrees": {"in the plane": 159.1, "across the plane": 158.7}, "electronic_permittivity_r2scan": 4.73, "share_of_exact_exchange": 0.211, "orbitals_of_the_edges_r2scan": {"valence": {"O 2p": 0.749, "Sn 5p": 0.009, "Pb 6s": 0.234}, "conduction": {"O 2s": 0.147, "O 2p": 0.262, "Sn 5s": 0.53, "Sr 5s": 0.016, "Pb 6s": 0.041}}, "gap_eV": {"r²SCAN": 2.227, "HSE06": 2.91, "dielectric-dependent hybrid": 3.304, "that hybrid with spin–orbit coupling": 3.29}, "structure_before_relaxing_A": {"symbols": ["O", "O", "O", "O", "O", "O", "O", "O", "O", "O", "O", "O", "Sn", "Sn", "Sn", "Sn", "Sr", "Pb", "Sr", "Pb"], "cell": [[5.741, 0.0, 0.0], [0.0, 5.741, 0.0], [0.0, 0.0, 8.119]], "positions": [[1.291725, 1.578775, -0.202975], [4.162225, 1.291725, 0.202975], [1.578775, 4.449275, -0.202975], [4.449275, 4.162225, 0.202975], [0.28705, 0.0, 2.02975], [2.58345, 2.8705, 2.02975], [1.291725, 1.578775, 4.262475], [4.162225, 1.291725, 3.856525], [1.578775, 4.449275, 4.262475], [4.449275, 4.162225, 3.856525], [-0.28705, 0.0, 6.08925], [3.15755, 2.8705, 6.08925], [0.0, 0.0, 0.0], [2.8705, 2.8705, 0.0], [0.0, 0.0, 4.0595], [2.8705, 2.8705, 4.0595], [2.8705, 0.0, 2.02975], [0.0, 2.8705, 2.02975], [2.8705, 0.0, 6.08925], [0.0, 2.8705, 6.08925]]}, "structure_after_relaxing_A": {"symbols": ["O", "O", "O", "O", "O", "O", "O", "O", "O", "O", "O", "O", "Sn", "Sn", "Sn", "Sn", "Sr", "Pb", "Sr", "Pb"], "cell": [[5.741, 0.0, 0.0], [0.0, 5.741, 0.0], [0.0, 0.0, 8.115604]], "positions": [[1.287262, 1.582371, 7.800512], [4.112065, 1.24575, 0.253524], [1.628935, 4.49525, 7.86208], [4.453738, 4.158629, 0.315092], [0.378753, 0.066716, 2.028901], [2.495457, 2.912011, 2.028901], [1.287262, 1.582371, 4.372894], [4.112065, 1.24575, 3.804278], [1.628935, 4.49525, 4.311326], [4.453738, 4.158629, 3.74271], [5.362247, -0.066716, 6.086703], [3.245543, 2.828989, 6.086703], [0.0, 0.0, -0.0], [2.8705, 2.8705, -0.0], [0.0, 0.0, 4.057802], [2.8705, 2.8705, 4.057802], [2.8963, -0.130599, 2.028901], [-0.04305, 2.775096, 2.028901], [2.8447, 0.130599, 6.086703], [0.04305, 2.965904, 6.086703]]}}], "superlattice": {"thicknesses_A": {"PbSnO₃": 22.4, "Sr₀.₅Pb₀.₅SnO₃": 26.4}, "atoms_held": [1, 3, 6, 8, 11, 14, 17, 20, 23, 26, 29, 31, 34, 36, 39, 42, 45, 48, 51, 53, 56, 59, 63, 66, 70, 73, 76, 79, 82, 85, 89, 92, 95, 98, 102, 105, 108, 111, 115, 118], "structure_before_relaxing_A": {"symbols": ["O", "O", "O", "O", "O", "O", "O", "O", "O", "O", "O", "O", "O", "O", "O", "O", "O", "O", "O", "O", "O", "O", "O", "O", "O", "O", "O", "O", "O", "O", "O", "O", "O", "Sn", "Sn", "Sn", "Sn", "Sn", "Sn", "Sn", "Sn", "Sn", "Sn", "Sn", "Pb", "Pb", "Pb", "Pb", "Pb", "Pb", "Pb", "Pb", "Pb", "Pb", "Pb", "O", "O", "O", "O", "O", "O", "O", "O", "O", "O", "O", "O", "O", "O", "O", "O", "O", "O", "O", "O", "O", "O", "O", "O", "O", "O", "O", "O", "O", "O", "O", "O", "O", "O", "O", "O", "O", "O", "O", "Sn", "Sn", "Sn", "Sn", "Sn", "Sn", "Sn", "Sn", "Sn", "Sn", "Sn", "Sn", "Sn", "Sr", "Sr", "Sr", "Pb", "Pb", "Pb", "Sr", "Sr", "Sr", "Sr", "Pb", "Pb", "Pb"], "cell": [[5.741, 0.0, 0.0], [0.0, 5.741, 0.0], [0.0, 0.0, 48.811431]], "positions": [[1.263602, 1.603884, 48.540468], [1.263602, 1.603884, 7.88748], [1.263602, 1.603884, 16.045923], [4.134102, 1.266616, 8.429406], [4.134102, 1.266616, 16.587849], [1.606898, 4.474384, 48.540468], [1.606898, 4.474384, 7.88748], [1.606898, 4.474384, 16.045923], [4.477398, 4.137116, 8.429406], [4.477398, 4.137116, 16.587849], [0.357929, 0.036017, 2.039611], [0.357929, 0.036017, 10.198054], [0.357929, 0.036017, 18.356497], [2.512571, 2.906517, 2.039611], [2.512571, 2.906517, 10.198054], [2.512571, 2.906517, 18.356497], [1.263602, 1.603884, 4.350185], [1.263602, 1.603884, 12.508628], [1.263602, 1.603884, 20.667071], [4.134102, 1.266616, 3.808259], [4.134102, 1.266616, 11.966702], [4.134102, 1.266616, 20.125145], [1.606898, 4.474384, 4.350185], [1.606898, 4.474384, 12.508628], [1.606898, 4.474384, 20.667071], [4.477398, 4.137116, 3.808259], [4.477398, 4.137116, 11.966702], [4.477398, 4.137116, 20.125145], [5.383071, 5.704983, 6.118832], [5.383071, 5.704983, 14.277275], [3.228429, 2.834483, 6.118832], [3.228429, 2.834483, 14.277275], [3.228429, 2.834483, 22.435718], [-0.0, 0.0, -0.0], [-0.0, 0.0, 8.158443], [-0.0, 0.0, 16.316886], [2.8705, 2.8705, 8.158443], [2.8705, 2.8705, 16.316886], [-0.0, 0.0, 4.079222], [-0.0, 0.0, 12.237665], [-0.0, 0.0, 20.396108], [2.8705, 2.8705, 4.079222], [2.8705, 2.8705, 12.237665], [2.8705, 2.8705, 20.396108], [2.90091, 5.656644, 2.039611], [2.90091, 5.656644, 10.198054], [2.90091, 5.656644, 18.356497], [5.71059, 2.786144, 2.039611], [5.71059, 2.786144, 10.198054], [5.71059, 2.786144, 18.356497], [2.84009, 0.084356, 6.118832], [2.84009, 0.084356, 14.277275], [0.03041, 2.954856, 6.118832], [0.03041, 2.954856, 14.277275], [0.03041, 2.954856, 22.435718], [1.287262, 1.582371, 24.149527], [1.287262, 1.582371, 32.265131], [1.287262, 1.582371, 40.380735], [4.112065, 1.24575, 24.718143], [4.112065, 1.24575, 32.833747], [4.112065, 1.24575, 40.949351], [4.112065, 1.24575, 0.253524], [1.628935, 4.49525, 24.211095], [1.628935, 4.49525, 32.326699], [1.628935, 4.49525, 40.442303], [4.453738, 4.158629, 24.779711], [4.453738, 4.158629, 32.895315], [4.453738, 4.158629, 41.010919], [4.453738, 4.158629, 0.315092], [0.378753, 0.066716, 26.49352], [0.378753, 0.066716, 34.609124], [0.378753, 0.066716, 42.724728], [2.495457, 2.912011, 26.49352], [2.495457, 2.912011, 34.609124], [2.495457, 2.912011, 42.724728], [1.287262, 1.582371, 28.837513], [1.287262, 1.582371, 36.953117], [1.287262, 1.582371, 45.068721], [4.112065, 1.24575, 28.268897], [4.112065, 1.24575, 36.384501], [4.112065, 1.24575, 44.500105], [1.628935, 4.49525, 28.775945], [1.628935, 4.49525, 36.891549], [1.628935, 4.49525, 45.007153], [4.453738, 4.158629, 28.207329], [4.453738, 4.158629, 36.322933], [4.453738, 4.158629, 44.438537], [5.362247, 5.674284, 22.435718], [5.362247, 5.674284, 30.551322], [5.362247, 5.674284, 38.666926], [5.362247, 5.674284, 46.78253], [3.245543, 2.828989, 30.551322], [3.245543, 2.828989, 38.666926], [3.245543, 2.828989, 46.78253], [0.0, 0.0, 24.464619], [0.0, 0.0, 32.580223], [0.0, 0.0, 40.695827], [2.8705, 2.8705, 24.464619], [2.8705, 2.8705, 32.580223], [2.8705, 2.8705, 40.695827], [2.8705, 2.8705, 0.0], [0.0, 0.0, 28.522421], [0.0, 0.0, 36.638025], [0.0, 0.0, 44.753629], [2.8705, 2.8705, 28.522421], [2.8705, 2.8705, 36.638025], [2.8705, 2.8705, 44.753629], [2.8963, 5.610401, 26.49352], [2.8963, 5.610401, 34.609124], [2.8963, 5.610401, 42.724728], [5.69795, 2.775096, 26.49352], [5.69795, 2.775096, 34.609124], [5.69795, 2.775096, 42.724728], [2.8447, 0.130599, 22.435718], [2.8447, 0.130599, 30.551322], [2.8447, 0.130599, 38.666926], [2.8447, 0.130599, 46.78253], [0.04305, 2.965904, 30.551322], [0.04305, 2.965904, 38.666926], [0.04305, 2.965904, 46.78253]]}, "structure_after_relaxing_A": {"symbols": ["O", "O", "O", "O", "O", "O", "O", "O", "O", "O", "O", "O", "O", "O", "O", "O", "O", "O", "O", "O", "O", "O", "O", "O", "O", "O", "O", "O", "O", "O", "O", "O", "O", "Sn", "Sn", "Sn", "Sn", "Sn", "Sn", "Sn", "Sn", "Sn", "Sn", "Sn", "Pb", "Pb", "Pb", "Pb", "Pb", "Pb", "Pb", "Pb", "Pb", "Pb", "Pb", "O", "O", "O", "O", "O", "O", "O", "O", "O", "O", "O", "O", "O", "O", "O", "O", "O", "O", "O", "O", "O", "O", "O", "O", "O", "O", "O", "O", "O", "O", "O", "O", "O", "O", "O", "O", "O", "O", "O", "Sn", "Sn", "Sn", "Sn", "Sn", "Sn", "Sn", "Sn", "Sn", "Sn", "Sn", "Sn", "Sn", "Sr", "Sr", "Sr", "Pb", "Pb", "Pb", "Sr", "Sr", "Sr", "Sr", "Pb", "Pb", "Pb"], "cell": [[5.741, 0.0, 0.0], [0.0, 5.741, 0.0], [0.0, 0.0, 48.811431]], "positions": [[1.275516, 1.590086, 48.514105], [1.263602, 1.603884, 7.88748], [1.258585, 1.607748, 16.047298], [4.134102, 1.266616, 8.429406], [4.132252, 1.264656, 16.587264], [1.614443, 4.48331, 48.531804], [1.606898, 4.474384, 7.88748], [1.607622, 4.474576, 16.049805], [4.477398, 4.137116, 8.429406], [4.483181, 4.13077, 16.58885], [0.351768, 0.042123, 2.03892], [0.357929, 0.036017, 10.198054], [0.354382, 0.043813, 18.359323], [2.506867, 2.90058, 2.042414], [2.512571, 2.906517, 10.198054], [2.510144, 2.898902, 18.356728], [1.25871, 1.607983, 4.349694], [1.263602, 1.603884, 12.508628], [1.275437, 1.591418, 20.69782], [4.134071, 1.267239, 3.809957], [4.134102, 1.266616, 11.966702], [4.109051, 1.241246, 20.167563], [1.605719, 4.473591, 4.349791], [1.606898, 4.474384, 12.508628], [1.622953, 4.488726, 20.673985], [4.482013, 4.132261, 3.807715], [4.477398, 4.137116, 11.966702], [4.478994, 4.132931, 20.118482], [5.384423, 5.703624, 6.118816], [5.383071, 5.704983, 14.277275], [3.226189, 2.837855, 6.119205], [3.228429, 2.834483, 14.277275], [3.233834, 2.823138, 22.426409], [0.003091, -0.002781, -0.000875], [0.0, 0.0, 8.158443], [-0.000304, 6e-06, 16.318164], [2.8705, 2.8705, 8.158443], [2.870633, 2.869262, 16.317088], [0.000117, 0.000811, 4.078684], [0.0, 0.0, 12.237665], [0.00425, -0.004181, 20.400287], [2.869861, 2.869731, 4.080124], [2.8705, 2.8705, 12.237665], [2.866835, 2.875777, 20.394521], [2.904549, 5.655215, 2.024045], [2.90091, 5.656644, 10.198054], [2.89932, 5.654323, 18.372297], [5.71113, 2.787681, 2.050309], [5.71059, 2.786144, 10.198054], [5.710341, 2.783963, 18.350146], [2.839733, 0.082251, 6.118856], [2.84009, 0.084356, 14.277275], [0.029767, 2.955539, 6.11914], [0.03041, 2.954856, 14.277275], [0.036533, 2.967608, 22.427137], [1.286877, 1.582294, 24.153364], [1.287262, 1.582371, 32.265131], [1.285919, 1.583536, 40.383885], [4.110155, 1.243273, 24.709004], [4.112065, 1.24575, 32.833747], [4.110856, 1.244674, 40.94883], [4.108978, 1.244687, 0.233171], [1.631945, 4.497749, 24.20952], [1.628935, 4.49525, 32.326699], [1.629796, 4.496119, 40.442722], [4.456134, 4.155814, 24.768129], [4.453738, 4.158629, 32.895315], [4.455421, 4.156977, 41.008968], [4.468197, 4.142217, 0.286781], [0.374422, 0.063426, 26.490787], [0.378753, 0.066716, 34.609124], [0.376195, 0.063414, 42.724246], [2.498648, 2.914776, 26.489921], [2.495457, 2.912011, 34.609124], [2.497552, 2.914858, 42.724798], [1.283962, 1.585374, 28.830917], [1.287262, 1.582371, 36.953117], [1.287886, 1.581216, 45.062709], [4.109004, 1.242937, 28.268318], [4.112065, 1.24575, 36.384501], [4.111604, 1.245776, 44.501453], [1.631217, 4.497604, 28.772305], [1.628935, 4.49525, 36.891549], [1.628456, 4.495283, 45.006186], [4.45706, 4.15518, 28.208397], [4.453738, 4.158629, 36.322933], [4.453205, 4.158577, 44.44492], [5.368551, 5.675667, 22.42966], [5.364161, 5.675807, 30.550503], [5.362247, 5.674284, 38.666926], [5.365347, 5.679754, 46.782559], [3.243391, 2.827949, 30.55023], [3.245543, 2.828989, 38.666926], [3.234609, 2.82227, 46.785947], [0.001358, -0.00026, 24.460788], [0.0, 0.0, 32.580223], [-0.000449, -0.000128, 40.695551], [2.86988, 2.870079, 24.459163], [2.8705, 2.8705, 32.580223], [2.870776, 2.870617, 40.695858], [2.866211, 2.876075, 0.005316], [-0.000702, -0.000213, 28.520492], [0.0, 0.0, 36.638025], [0.000252, 0.000272, 44.75283], [2.870851, 2.870619, 28.520007], [2.8705, 2.8705, 36.638025], [2.869513, 2.870362, 44.754307], [2.895224, 5.609944, 26.489394], [2.8963, 5.610401, 34.609124], [2.895345, 5.610277, 42.724733], [5.700699, 2.775026, 26.489068], [5.69795, 2.775096, 34.609124], [5.699024, 2.776372, 42.725597], [2.848351, 0.133573, 22.436692], [2.844464, 0.131435, 30.550022], [2.8447, 0.130599, 38.666926], [2.847557, 0.132546, 46.777023], [0.042544, 2.965356, 30.549362], [0.04305, 2.965904, 38.666926], [0.040365, 2.966399, 46.785036]]}}, "run_times": ["r²SCAN relaxation of a strained layer in the DFT code, 4 runs (20 atoms): 57 to 153 s each on 16 vCPUs (AMD EPYC, Intel Xeon).", "r²SCAN bands and permittivity of a strained layer in the DFT code, 2 runs (20 atoms): 92 to 144 s each on 16 vCPUs (AMD EPYC, Intel Xeon).", "r²SCAN, HSE06, dielectric-dependent hybrid and spin–orbit levels of a strained layer in the DFT code, 2 runs (20 atoms): 109 to 219 s each on 16 vCPUs (AMD EPYC, Intel Xeon).", "r²SCAN relaxation of the superlattice (120 atoms): 211 s on 16 vCPUs (Intel Xeon)."]}